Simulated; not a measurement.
{"material": "amorphous B₃₇Si₃₆C₂₇ at 1.839 g/cm³", "family": "covalent amorphous films", "design": {"base": "C", "second": "B", "second_percent": 37, "third": "Si", "third_percent": 36, "fourth": null, "fourth_percent": 0, "packing": 73}, "method": "VASP, version 6.6.1. Learned potentials (NEP89, and with Si also a NEP fitted to PBEsol) cool six melts of 100 to 155 atoms at the design's density, with springs that keep H₂, N₂ and O₂ from forming, and with Si also keep O from bonding to C or H. Each melt is cooled at four rates, and PET-MAD anneals the lowest in energy of those with no crystallites or stacked layers, so a design can end amorphous only because it was cooled faster. r²SCAN+rVV10 (PAW, one k-point) relaxes each glass's atoms at 0 K, and gives its stresses under strains of 1.5%, in which the potential proposes how the ions follow. Directions in which it slides are pinned, which can raise a modulus and lower κ, and a cell over 1.6 times as stiff as the median is left out. On four cells, r²SCAN gives the spectrum of independent electrons, whose empty bands are raised by HSE06's shift, and a finite field gives ε∞ and the Born charges, for κ. Where those miss their sum rule by over 0.015 e an atom the field is run again, and one that stays over 0.1 is left out. The index is from that ε∞, with the spectrum's dispersion. A cell has no ε∞ where its r²SCAN gap at the field's one k-point is under 0.25 eV, or where ε∞ differs by over 1.4 times between axes, is over 20, or lies far above its own spectrum's sum. Each cell's numbers of atoms are rounded so that it has an even number of electrons. The random starts are fixed, so a design always gives the same cells, and designs a point or two apart often share some.", "check_against_measurements": {"summary": "Against measurements on deposited films, at their measured densities, this method's mean error, and its root-mean-square error in a change, were: Young's modulus 15% high and 31% (9 cases, and 4 with no value); index 31% high and 76% (10 cases, and 7 with no value); dielectric constant κ 4% low and 23% (13 cases, and 1 with no value). Over amorphous materials of all sorts, they were 1% high and 2% for 50 bond lengths, and 1% high and 13% for 53 coordination numbers. The index did no better than predicting no change. No formation energy or thermal conductivity was compared.", "properties": {"Young's modulus": {"bar": "missed, with an error in a change of 31%, against a bar of 22% and 143% for predicting no change", "least_change_taken_as_resolved": "37%"}, "dielectric constant κ": {"bar": "missed, with an error in a change of 23%, against a bar of 15% and 40% for predicting no change", "least_change_taken_as_resolved": "27%"}, "mean bond length": {"bar": "missed, with an error in a change of 2.7% among films, against a bar of 2% and 22% for predicting no change", "least_change_taken_as_resolved": "4%"}, "mean coordination number": {"bar": "missed, with an error in a change of 13% (15% among films), against a bar of 10% and 69% for predicting no change", "least_change_taken_as_resolved": "17%"}}, "failed": {"refractive index": "an error in a change of 76%, against a bar of 3.5% and 18% for predicting no change"}}, "no_result": "Too few cells gave a relaxed glass. At this density 6 of the 6 melts ended with a large hole, or with no network that runs through the cell in all three directions, and are left out.", "run_times": ["melt and quenches on learned NEPs in LAMMPS, and an anneal on PET-MAD-S 1.6, 6 runs (97 to 103 atoms): 2,335 to 2,553 s each on 4 vCPUs (Intel Xeon)."]}